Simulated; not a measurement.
{"material": "amorphous SiO₂/largely crystalline HfO₂ with an oxide layer of 50% Ca and 50% Pr", "family": "dipole layers between amorphous silica and largely crystalline hafnia", "design": {"dopant": "Pr", "codopant": "Ca", "share": 50}, "added_cations_1e14_per_cm2": {"Ca": 3.63, "Pr": 3.63}, "method": "Learned potentials made this structure. NEP89 quenched the two films, and PET-MAD relaxed them, and then, with every mass set to 25 u, melted the middle of the stack at 5000 K, held it at 3200 K for 4.5 ps, cooled it to 1400 K in 9 ps and then to 100 K, and relaxed it. r²SCAN in our DFT code at 500 eV (PAW, Γ point, dipole correction) then relaxed it for up to 12 steps, towards 0.12 eV/Å. Atoms tagged 0 stayed where the potentials put them, and those tagged 2 moved as one body. The undoped stacks' and crystalline oxides' values were calculated beforehand in our DFT code, with the same PAW files. A threshold shift is the vacuum step of a blank, which is the same stack with a layer of HfO₂, less this stack's. The learned potential is poor for open 4f shells, so it melted La in place of Pr, and only the DFT relaxation tells the two apart. There Pr is trivalent, with its 4f electrons held in the core, so their levels are left out of the gap.", "check_against_measurements": "This method missed its check: for six elements, differences between mean shifts were 0.32 V off, where 0.25 was allowed and predicting no change gives 0.44. That supports a large change's direction, and not its size. The other quantities are unchecked. No measured shift was compared for Ca. No measured shift was compared for Pr.", "limits": "There is no silicon channel, gate metal or fixed charge, and the layer was put at the interface by hand. The potentials have no explicit long-range electrostatics. PET-MAD's energies favour large dipoles more than r²SCAN's do, so it probably exaggerates differences between layers. The slab's free faces can set its gap. The melt's height is fixed by an assumed volume for each oxide, which the added thickness mostly repeats.", "note": "This is one small glass. Its step scatters from glass to glass by 0.6 to 1.2 V, depending on the layer, so only the mean of many is a prediction. A state's shares are as our DFT code divides it among the atoms, and another division would give other shares.", "caution": "Some of these results are doubtful; see the notes after them.", "zero_of_the_shifts": "The blank only adds HfO₂ to HfO₂, which should shift nothing, yet its vacuum step lies 0.26 ± 0.05 V from that of the stack with no layer, for an unknown cause. So the zero of these shifts is unsure by about that much, and those from the blank were mostly more negative than the measured ones.", "threshold_shift_of_all_cells_V": {"mean": -0.807, "standard_error": 0.086, "cells": 125, "mean_from_the_stack_with_no_layer": -0.549}, "r2SCAN": {"vacuum_step_hafnia_less_silica_eV": -1.436, "slab_gap_eV": 3.728, "highest_filled_state_shares": {"O": 0.94, "Si": 0.01, "Hf": 0.03, "Ca": 0.01, "Pr": 0.01}, "lowest_empty_state_shares": {"O": 0.39, "Si": 0.0, "Hf": 0.61, "Ca": 0.0, "Pr": 0.0}, "threshold_shift_V": 0.04, "largest_force_left_eV_per_angstrom": 0.078, "dopants": {"Ca": {"effective_coordination_number": 5.15, "oxygen_bond_angstrom": 2.363, "share_of_its_oxygens_on_Si": 0.25, "share_of_its_oxygens_on_Hf": 0.75}, "Pr": {"effective_coordination_number": 5.18, "oxygen_bond_angstrom": 2.366, "share_of_its_oxygens_on_Si": 0.29, "share_of_its_oxygens_on_Hf": 0.65}}, "Si_O_Si_bridges": 44, "oxygens_on_one_Si": 8, "O_O_bonds": 0}, "structure_from_the_learned_potentials": {"cell_angstrom": [10.5, 10.5, 29.0], "elements": "O O Si O Si O O O O O Si Si O O O O O O O Si O O Si O O O O O Si O O O O Si O Si O Si O O Si O O O Si O O O Si O Si Si Si Si Si O O O O O O O O O Si Si Si Si O Si O Si O O O Hf O O O O O O O Hf Hf O O O O O Hf Hf O O O O O O Hf Hf O O Hf O Hf O O Hf Hf O Hf Hf O O Hf O Hf O O Hf O O O O O O Hf O Hf O O Hf O O O Hf O Hf Hf O O Hf Hf O O O Ca Ca O O Pr O O Pr Pr O Ca O O Ca Pr O", "tags": "111011001000011111000100110010101011101010011011010000000011000001111111212212121112222111212211112111111221122112221222212122221122111211222112111111111111111111", "positions_angstrom": [[0.7, 5.814, 11.746], [10.176, 4.792, 9.523], [2.419, 0.341, 9.482], [2.556, 7.418, 8.713], [0.616, 1.963, 11.172], [8.503, 0.008, 13.012], [2.048, 0.667, 7.886], [3.734, 3.728, 5.952], [1.517, 9.556, 9.855], [0.396, 8.59, 7.668], [4.088, 7.032, 8.362], [5.14, 9.681, 6.833], [4.251, 5.845, 7.275], [3.299, 10.266, 12.933], [4.35, 8.267, 11.584], [7.687, 4.322, 12.396], [0.106, 7.409, 9.84], [3.225, 5.18, 11.976], [7.866, 5.01, 7.563], [4.957, 4.532, 6.637], [5.914, 10.472, 8.035], [8.15, 0.039, 9.425], [1.022, 4.642, 8.526], [4.654, 8.32, 7.573], [7.367, 2.041, 10.995], [6.472, 8.671, 10.134], [7.579, 8.41, 7.864], [7.849, 2.363, 8.303], [10.08, 0.177, 13.598], [9.134, 9.117, 5.791], [0.354, 0.913, 12.355], [1.551, 3.405, 7.614], [6.904, 4.272, 9.937], [1.189, 8.236, 9.016], [5.795, 10.381, 12.193], [10.104, 6.08, 10.57], [5.279, 3.345, 12.138], [7.139, 3.821, 8.383], [1.114, 3.372, 11.812], [9.204, 5.132, 5.42], [1.877, 4.754, 11.305], [6.347, 9.361, 5.758], [3.873, 10.435, 6.16], [2.156, 4.798, 9.675], [7.741, 5.99, 12.473], [7.524, 7.031, 5.677], [8.678, 6.398, 11.204], [1.894, 1.624, 10.262], [2.306, 0.413, 6.302], [3.871, 0.013, 10.216], [7.704, 5.474, 6.015], [7.001, 9.549, 8.858], [0.225, 5.644, 5.808], [2.143, 3.384, 6.072], [7.676, 8.526, 6.238], [5.615, 3.677, 7.854], [6.231, 4.824, 5.608], [2.024, 1.841, 5.569], [4.948, 6.614, 9.648], [9.828, 1.982, 10.171], [0.423, 7.21, 5.352], [0.58, 5.734, 7.402], [1.295, 9.807, 5.636], [1.266, 4.502, 5.243], [0.193, 8.676, 6.077], [5.578, 7.506, 10.836], [6.662, 3.489, 11.36], [8.312, 1.616, 9.725], [8.189, 6.49, 13.898], [6.916, 10.486, 13.399], [6.549, 1.378, 14.125], [4.278, 9.888, 11.715], [9.171, 6.948, 21.922], [4.08, 8.513, 16.025], [7.421, 9.701, 23.696], [5.674, 8.412, 23.316], [7.045, 7.544, 16.474], [2.176, 4.429, 21.732], [8.975, 0.564, 18.06], [3.925, 2.018, 23.754], [5.81, 4.569, 14.718], [5.472, 8.105, 18.411], [0.285, 8.393, 19.754], [9.178, 3.17, 23.32], [0.423, 0.585, 22.222], [5.679, 4.42, 21.735], [0.427, 2.019, 23.749], [3.965, 0.036, 19.91], [0.427, 0.363, 20.06], [2.18, 0.062, 17.927], [9.172, 8.413, 23.314], [9.189, 9.673, 19.541], [3.919, 9.703, 23.69], [7.423, 7.261, 23.742], [5.98, 0.1, 17.842], [5.338, 2.525, 18.718], [3.902, 5.111, 19.851], [7.516, 8.423, 19.939], [7.423, 5.83, 22.216], [7.326, 1.733, 18.169], [7.667, 3.188, 19.52], [2.609, 2.746, 18.243], [5.852, 9.608, 19.688], [1.739, 5.32, 17.756], [1.997, 9.506, 19.597], [3.92, 7.263, 23.742], [3.923, 4.458, 23.688], [1.986, 4.248, 19.434], [5.822, 9.159, 16.32], [0.419, 9.704, 23.686], [3.922, 5.832, 22.216], [7.443, 7.065, 18.457], [7.388, 5.674, 20.126], [7.427, 2.017, 23.757], [3.924, 0.585, 22.228], [0.425, 4.459, 23.683], [4.23, 5.064, 13.712], [5.677, 9.671, 21.737], [2.174, 6.951, 21.918], [5.678, 3.167, 23.322], [2.176, 1.699, 21.934], [7.629, 2.819, 16.622], [5.673, 6.945, 21.926], [0.457, 5.665, 20.056], [2.171, 9.675, 21.732], [9.176, 4.424, 21.732], [2.176, 3.17, 23.318], [5.676, 1.696, 21.941], [3.869, 1.238, 17.929], [9.599, 4.427, 15.299], [9.174, 1.699, 21.936], [7.425, 0.582, 22.229], [2.372, 7.796, 18.584], [9.122, 8.272, 17.942], [0.186, 3.208, 19.246], [2.172, 8.415, 23.311], [9.08, 5.724, 18.076], [5.795, 4.302, 19.555], [0.422, 5.834, 22.21], [7.428, 4.457, 23.69], [9.167, 9.674, 21.736], [9.22, 4.453, 19.641], [0.395, 7.024, 18.191], [0.424, 7.263, 23.738], [3.145, 6.351, 14.793], [0.6, 7.216, 16.189], [7.443, 5.216, 15.976], [0.485, 1.516, 17.819], [4.242, 0.955, 16.053], [6.045, 5.446, 17.942], [1.176, 4.979, 15.356], [6.252, 6.561, 11.985], [0.17, 9.259, 14.034], [3.888, 6.568, 17.32], [4.26, 1.79, 13.91], [10.04, 1.216, 14.838], [9.09, 8.07, 15.245], [7.364, 0.444, 20.103], [3.024, 3.666, 14.407], [2.306, 8.56, 14.546], [8.406, 2.774, 14.405], [6.732, 9.343, 14.537]]}, "structure_after_r2SCAN": {"cell_angstrom": [10.5, 10.5, 29.0], "elements": "O O Si O Si O O O O O Si Si O O O O O O O Si O O Si O O O O O Si O O O O Si O Si O Si O O Si O O O Si O O O Si O Si Si Si Si Si O O O O O O O O O Si Si Si Si O Si O Si O O O Hf O O O O O O O Hf Hf O O O O O Hf Hf O O O O O O Hf Hf O O Hf O Hf O O Hf Hf O Hf Hf O O Hf O Hf O O Hf O O O O O O Hf O Hf O O Hf O O O Hf O Hf Hf O O Hf Hf O O O Ca Ca O O Pr O O Pr Pr O Ca O O Ca Pr O", "tags": "111011001000011111000100110010101011101010011011010000000011000001111111212212121112222111212211112111111221122112221222212122221122111211222112111111111111111111", "positions_angstrom": [[0.625, 5.821, 11.737], [10.172, 4.769, 9.513], [2.416, 0.333, 9.449], [2.556, 7.418, 8.713], [0.681, 2.039, 11.083], [8.559, 0.235, 12.814], [2.048, 0.667, 7.886], [3.734, 3.728, 5.952], [1.501, 9.566, 9.86], [0.396, 8.59, 7.668], [4.088, 7.032, 8.362], [5.14, 9.681, 6.833], [4.251, 5.845, 7.275], [3.325, 10.425, 12.77], [4.383, 8.337, 11.596], [7.728, 4.348, 12.348], [0.109, 7.399, 9.824], [3.19, 5.432, 11.891], [7.866, 5.01, 7.563], [4.957, 4.532, 6.637], [5.914, 10.472, 8.035], [8.148, 0.045, 9.433], [1.022, 4.642, 8.526], [4.654, 8.32, 7.573], [7.399, 2.097, 10.968], [6.496, 8.659, 10.132], [7.579, 8.41, 7.864], [7.849, 2.363, 8.303], [10.132, 0.204, 13.43], [9.134, 9.117, 5.791], [0.445, 1.054, 12.31], [1.551, 3.405, 7.614], [6.933, 4.33, 9.907], [1.189, 8.236, 9.016], [5.816, 10.538, 11.954], [10.062, 6.08, 10.525], [5.249, 3.505, 11.986], [7.139, 3.821, 8.383], [1.2, 3.434, 11.732], [9.204, 5.132, 5.42], [1.882, 4.861, 11.261], [6.347, 9.361, 5.758], [3.873, 10.435, 6.16], [2.161, 4.865, 9.64], [7.745, 6.018, 12.403], [7.524, 7.031, 5.677], [8.611, 6.415, 11.085], [1.964, 1.654, 10.212], [2.306, 0.413, 6.302], [3.894, -0.015, 10.074], [7.704, 5.474, 6.015], [7.001, 9.549, 8.858], [0.225, 5.644, 5.808], [2.143, 3.384, 6.072], [7.676, 8.526, 6.238], [5.615, 3.677, 7.854], [6.231, 4.824, 5.608], [2.024, 1.841, 5.569], [4.936, 6.629, 9.658], [9.866, 2.003, 10.12], [0.423, 7.21, 5.352], [0.58, 5.734, 7.402], [1.295, 9.807, 5.636], [1.266, 4.502, 5.243], [0.193, 8.676, 6.077], [5.567, 7.528, 10.83], [6.688, 3.545, 11.31], [8.337, 1.625, 9.709], [8.276, 6.578, 13.769], [6.947, 10.709, 13.138], [6.578, 1.622, 13.805], [4.312, 9.966, 11.593], [9.212, 7.181, 21.538], [4.072, 8.759, 15.748], [7.463, 9.934, 23.311], [5.715, 8.645, 22.932], [7.03, 7.768, 16.154], [2.217, 4.661, 21.348], [9.021, 0.783, 17.711], [3.967, 2.251, 23.37], [5.914, 4.746, 14.519], [5.488, 8.309, 18.106], [0.332, 8.624, 19.395], [9.219, 3.402, 22.936], [0.464, 0.817, 21.837], [5.721, 4.653, 21.351], [0.468, 2.251, 23.365], [4.002, 0.285, 19.534], [0.468, 0.595, 19.693], [2.201, 0.307, 17.544], [9.213, 8.646, 22.93], [9.246, 9.898, 19.166], [3.96, 9.935, 23.306], [7.464, 7.493, 23.358], [6.036, 0.31, 17.52], [5.38, 2.75, 18.353], [3.939, 5.341, 19.457], [7.574, 8.663, 19.561], [7.464, 6.062, 21.832], [7.365, 1.932, 17.859], [7.706, 3.423, 19.163], [2.671, 2.973, 17.867], [5.897, 9.819, 19.329], [1.816, 5.54, 17.372], [2.035, 9.757, 19.212], [3.962, 7.495, 23.358], [3.964, 4.69, 23.303], [2.027, 4.456, 19.038], [5.807, 9.401, 16.001], [0.46, 9.936, 23.302], [3.963, 6.064, 21.832], [7.484, 7.294, 18.095], [7.435, 5.91, 19.754], [7.469, 2.249, 23.372], [3.965, 0.817, 21.844], [0.466, 4.692, 23.299], [4.362, 5.241, 13.532], [5.718, 9.904, 21.353], [2.215, 7.184, 21.534], [5.719, 3.399, 22.938], [2.217, 1.931, 21.549], [7.714, 2.958, 16.286], [5.714, 7.178, 21.541], [0.497, 5.889, 19.667], [2.212, 9.907, 21.348], [9.217, 4.656, 21.348], [2.218, 3.403, 22.934], [5.718, 1.928, 21.556], [3.914, 1.452, 17.595], [9.741, 4.437, 15.056], [9.215, 1.932, 21.552], [7.466, 0.814, 21.845], [2.408, 8.035, 18.226], [9.188, 8.483, 17.563], [0.219, 3.447, 18.789], [2.214, 8.647, 22.927], [9.112, 5.938, 17.687], [5.838, 4.522, 19.185], [0.464, 6.066, 21.826], [7.469, 4.69, 23.306], [9.209, 9.907, 21.351], [9.267, 4.674, 19.25], [0.472, 7.252, 17.846], [0.465, 7.496, 23.354], [3.323, 6.544, 14.625], [0.675, 7.419, 15.837], [7.6, 5.312, 15.717], [0.489, 1.75, 17.289], [4.362, 1.084, 15.748], [6.097, 5.654, 17.591], [1.273, 5.232, 15.027], [6.214, 6.555, 11.983], [0.172, 9.238, 13.672], [3.972, 6.771, 17.01], [4.269, 1.955, 13.647], [10.127, 1.102, 14.785], [9.116, 8.247, 15.05], [7.408, 0.677, 19.746], [3.113, 3.855, 14.229], [2.343, 8.688, 14.282], [8.598, 2.759, 14.188], [6.766, 9.556, 14.252]]}, "notes_on_the_results": {"known_limit": "Where our DFT code holds a lanthanide's 4f shell in the core, it uses pslibrary's PAW files with an added f projector. That projector was set by agreement with VASP, so a repeat in VASP isn't wholly independent. "}, "run_times": ["melt and quench of 2 cells with the learned potential PET-MAD, 64 runs (162 atoms): 2,072 to 5,404 s each on 4 vCPUs (AMD EPYC, Intel Xeon).", "r²SCAN relaxation in our DFT code, 126 runs (162 atoms): 146 to 1,388 s each on 16 vCPUs (AMD EPYC, Intel Xeon).", "HSE06 single point in our DFT code, 4 runs (162 atoms): 453 to 1,267 s each on 16 vCPUs (AMD EPYC, Intel Xeon)."]}